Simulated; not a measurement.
{"formula": "Pd12Sn3Ge", "space_group": "P4/mmm", "property": "electric field gradients and quadrupole couplings", "method": {"name": "r²SCAN", "program": "our DFT code", "known_error": "In our tests on 74 crystals, 83 quadrupole couplings of various elements lay typically 10% from the measured ones, and within 25% four times in five, though small ones can be far off."}, "notes": ["The gradients are for atoms at rest. Vzz is the tensor's principal value of largest size. A coupling is the size of eQVzz/h, for the isotope's tabulated quadrupole moment Q (Stone, IAEA, INDC(NDS)-0833, 2021). A site's number counts its element's sites in the structure's order.", "Spin–orbit coupling is left out, which can move the gradients at and beside Sn. In our tests it moved some heavy elements' by next to nothing, and Bi's in Bi₂Se₃ by over half."], "caution": "Some of these results are doubtful; see the notes after them.", "values": {"sites": {"Pd1": {"Vzz_1e21_V_per_m2": -7.99, "asymmetry": 0.0, "isotope": "105Pd", "quadrupole_coupling_size_MHz": 127, "highest_NQR_line_MHz": 38.2}, "Pd2": {"Vzz_1e21_V_per_m2": -8.66, "asymmetry": 0.0, "isotope": "105Pd", "quadrupole_coupling_size_MHz": 138, "highest_NQR_line_MHz": 41.5}, "Pd3": {"Vzz_1e21_V_per_m2": -7.97, "asymmetry": 0.0, "isotope": "105Pd", "quadrupole_coupling_size_MHz": 127, "highest_NQR_line_MHz": 38.2}, "Pd4": {"Vzz_1e21_V_per_m2": -8.14, "asymmetry": 0.06, "isotope": "105Pd", "quadrupole_coupling_size_MHz": 130, "highest_NQR_line_MHz": 38.9}, "Pd5": {"Vzz_1e21_V_per_m2": -8.13, "asymmetry": 0.07, "isotope": "105Pd", "quadrupole_coupling_size_MHz": 130, "highest_NQR_line_MHz": 38.9}, "Sn1": {"Vzz_1e21_V_per_m2": 0.15, "asymmetry": 0.0}, "Sn2": {"Vzz_1e21_V_per_m2": 0.57, "asymmetry": 0.0}, "Ge": {"Vzz_1e21_V_per_m2": -0.91, "asymmetry": 0.0, "Vzz_axis": "along c", "isotope": "73Ge", "quadrupole_coupling_size_MHz": 4.31, "highest_NQR_line_MHz": 0.718}}}, "structure": {"cell": {"a": 3.98, "c": 15.867}, "sites": [["Pd", "1a", 0, 0, 0], ["Pd", "1b", 0, 0, 0.5], ["Pd", "2g", 0, 0, 0.254], ["Pd", "4i", 0, 0.5, 0.1268], ["Pd", "4i", 0, 0.5, 0.381], ["Sn", "1c", 0.5, 0.5, 0], ["Sn", "2h", 0.5, 0.5, 0.2535], ["Ge", "1d", 0.5, 0.5, 0.5]], "relaxed_in": "r²SCAN", "starting_structure": "a calculated one from the Alexandria database"}, "ground_state": {"method": "r²SCAN", "program": "our DFT code", "energy_above_hull_meV_per_atom": 25, "magnetic_order": "none"}, "notes_on_the_results": {"notes": ["By Löwdin's projections, Ge's p orbital along the axis of Vzz holds 0.85 electrons, and the two across it 0.85 each on average. These counts move charge from anions to cations, so they compare only between sites with like neighbours, and to about 0.03 electron. In our tests an imbalance of under 0.2 electron followed the gradient poorly.", "The gradient at Pd1, Pd2, Pd3, Pd4 and Pd5 is what is left of large parts that cancel. In our repeats of gradients over 0.3 × 10²¹ V/m² that passed our other checks, our DFT code's and VASP's sizes differed by over a quarter at 3 of 36 sites of Pd and 12 of 55 of Pt.", "At Pd1, Pd2, Pd3, Pd4, Pd5, Sn1 and Sn2, a coarser mesh of k-points may change the gradient by up to a quarter, or by 0.04 × 10²¹ V/m² where it is small."]}, "run_times": {"this_property": ["Our DFT code, r²SCAN single point with electric field gradients (16 atoms, 768 k-points): 28 s on 16 vCPUs (Intel Xeon).", "Our DFT code, r²SCAN single point with electric field gradients (16 atoms, 392 k-points): 51 s on 4 vCPUs (Intel Xeon).", "Our DFT code, r²SCAN single point (16 atoms, 864 k-points): 46 s on 16 vCPUs (Intel Xeon).", "Together these used 23 vCPU-minutes."]}}